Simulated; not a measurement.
{"formula": "Sc3Ni2Ga", "space_group": "P4/mmm", "property": "optical response and colour of a metal", "method": {"name": "r²SCAN", "program": "dft", "known_error": "In our tests on 21 metals, its reflectance near 633 nm missed the measured one by 4 percentage points in the median, but by 19 to 28 in copper, TiN and AuAl₂, and in an earlier test by 38 in VN."}, "notes": ["The spectrum is that of independent particles, without local fields or spin–orbit coupling. The free electrons' damping isn't calculated, but taken as 0.1 eV. The transitions between bands are smeared by 0.1 eV, and their lifetimes, which would smooth peaks and dips, are left out.", "A reflectance is a flat surface's at normal incidence, and the colour is that of its mirror reflection in daylight. They and ε are means over polarisations. The film is free-standing and has that mean ε, and the sunlight is AM1.5G. The sphere is far smaller than the wavelength, and a value for a range is a mean over photon energy. The dip is the lowest clear local minimum from 390 to 750 nm, and its place is only rough.", "The lowest plasmon is taken as the first energy at which ε₁ rises through zero with an ε₂ under 2, or under 5 if that zero is sharp. The strongest peak of energy loss can lie far higher. Over 8 eV ε₁ often grazes zero, so the plasmon can be many eV wide, and another zero could have counted. Its energy hasn't been tested against measurement."], "structure": {"cell": {"a": 3.193, "c": 9.792}, "sites": [["Sc", "1a", 0, 0, 0], ["Sc", "2g", 0, 0, 0.3154], ["Ni", "2h", 0.5, 0.5, 0.163], ["Ga", "1d", 0.5, 0.5, 0.5]], "relaxed_in": "r²SCAN", "starting_structure": "a calculated one from the Alexandria database"}, "values": {"unscreened_plasma_energy_of_free_electrons_eV": 4.93, "least_unscreened_plasma_energy_over_polarisations_eV": 4.0, "polarisation_of_plasmon_and_onset": "across c", "lowest_plasmon_eV": 13.73, "interband_onset_eV": null, "reflectance_percent": {"450 nm": 42, "550 nm": 43, "633 nm": 44, "650 nm": 44}, "permittivity_at_633_nm": {"ε1": 2.1, "ε2": 13}, "dip_in_reflectance": {"wavelength_nm": 500, "reflectance_percent": 41}, "interband_ε2": {"0.5 eV": 44, "0.75 eV": 33, "1 eV": 18, "1.25 eV": 15, "1.5 eV": 11, "2 eV": 13, "3 eV": 13, "5 eV": 9.7}, "colour_CIELAB": {"L*": 71, "a*": 2, "b*": 1, "C*": 2}, "sunlight_absorbed_by_an_opaque_piece_percent": 46, "daylight_through_a_10_nm_film_percent": 34, "width_of_hyperbolic_range_eV": 0.0, "absorption_of_a_small_sphere_in_water_um2_per_um3": {"400 to 700 nm": 16, "700 to 1350 nm": 9.1}, "mean_interband_ε2_from_800_to_2500_nm": 23}, "ground_state": {"method": "r²SCAN", "program": "dft", "energy_above_hull_meV_per_atom": 23, "magnetic_order": "none"}, "notes_on_the_results": {"notes": ["The free electrons' plasma energy is 4.93 eV (5.3 across c and 4.0 along c). The plasmon is given for light polarised across c, where the crystal conducts best. That polarisation's ε₁ first rises through zero at 1.62 eV, but with an ε₂ of 11 that is too damped to count as a plasmon. The lowest zero that is sharp, or has little loss, is the plasmon at 13.73 eV.", "Up to 8 eV, the mean ε₂ of the transitions between bands has a local peak of 16 at 3.7 eV. For light polarised across c, the ε₂ of the transitions between bands is already over 1 at 0.3 eV, the lowest energy that is looked at, so no onset is given. A clear window, in which it stays under 1 just above the plasmon, is looked for only where the plasmon lies under 5 eV.", "The absorption of a small sphere of it in water has no strong, clear peak between 0.5 and 5 eV, but rises to 56 μm² per μm³ by 5 eV. The sphere's plasmon needs ε₁ near −3.5 and a small ε₂."]}, "run_times": {"this_property": ["r²SCAN single point with independent-particle optics (6 atoms, 588 k-points, 147-point k-mesh for the optics, 100 bands, k·p interpolation between the k-points): 45 s on 4 vCPUs (AMD EPYC)."]}}